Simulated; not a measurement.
{"formula": "Pb2ZnFeO6", "space_group": "R3", "property": "magnetic ground state among collinear orders", "method": {"name": "r²SCAN+U (U = 2.5 eV on Fe)", "program": "dft", "known_error": "On oxides and halides with a U in our tests, it told rightly whether a magnet has a net moment or is an antiferromagnet in 158 of 184, missed measured ordered moments by 0.3 μB on average, and gave an order to 10 of 11 that really have none. Its competing phases and elements may have used any of our builds. Put on one zero, their energies agreed within 0.13 meV per atom in nine of ten, but about one magnetic run in fifty ended in another state."}, "notes": ["The moments are spins alone, and a site's is that within a sphere whose radius is about 0.4 of its atom's shortest bond.", "A label such as Pb2 counts that element's sites, in the structure's order.", "The values with spin–orbit coupling rest on a further run, with no atom moved and the spins started along c. All the others leave it out."], "caution": "Some of these results are doubtful; see the notes after them.", "values": {"magnetic_order": "antiferromagnetic", "kind_of_order_is_decided_in_this_method": true, "net_moment_μB_per_formula_unit": 0.0, "site_moments_μB": {"Pb2": [0.1, -0.1], "Fe": [3.9, -3.9], "O1": [0.11, -0.11]}, "with_spin_orbit": {"sizes_of_spin_moments_μB": {"Fe": 3.9}}, "without_it_on_the_same_k_points": {"sizes_of_spin_moments_μB": {"Fe": 3.9}}, "list_of_orders": [{"order": "the ground state's order (spins opposed in none of the Fe–Fe pairs at 5.47 Å and all at 5.74 Å)", "energy_meV_per_magnetic_atom": -26}, {"order": "parallel spins", "energy_meV_per_magnetic_atom": 0}, {"order": "spins opposed in 2/3 of the Fe–Fe pairs at 5.47 Å and 2/3 at 5.74 Å", "energy_meV_per_magnetic_atom": 15.7}, {"order": "spins opposed in 2/3 of the Fe–Fe pairs at 5.47 Å and 1/3 at 5.74 Å", "energy_meV_per_magnetic_atom": 33}]}, "structure": {"cell": {"a": 5.467, "c": 14.397}, "sites": [["Pb", "3a", 0, 0, 0], ["Pb", "3a", 0, 0, 0.4905], ["Zn", "3a", 0, 0, 0.22], ["Fe", "3a", 0, 0, 0.7111], ["O", "9b", 0.0483, 0.3596, 0.2802], ["O", "9b", 0.0671, 0.7226, 0.7757]], "relaxed_in": "r²SCAN+U (U = 2.5 eV on Fe)", "starting_structure": "a calculated one from the Alexandria database"}, "ground_state": {"method": "r²SCAN+U", "program": "dft", "energy_above_hull_meV_per_atom": 75}, "notes_on_the_results": {"notes": ["By their coarse meshes of k-points, the list's energies can be several meV off.", "Spins are parallel out to 5.47 Å, and opposed in all of the Fe–Fe pairs at 5.74 Å and in all at 7.93 Å. The spins form alternating (001) layers, 4.8 Å apart.", "This is the lowest state found from five collinear starts. The list's distances and energies, per Fe, are from rougher runs with fewer k-points, on the structure relaxed from parallel spins. With the full k-points, and relaxed only where that promised a gain, this state lies 28 meV per Fe below parallel spins. Relaxing this order promised next to no gain, so its structure is the one to which the parallel start relaxed. The list leaves out the state without moments, which lies at +1925.", "The electrons with a U may settle in several states, and this is the lowest that a search found in this cell.", "The crystal comes out as a metal with its U, which suits insulators: a U favours moments, and an order of charges or orbitals that would open a gap can be missed."]}}